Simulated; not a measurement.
{"formula": "Ta2Pt2GaAl", "space_group": "Pm", "property": "electric field gradients and quadrupole couplings", "method": {"name": "r²SCAN", "program": "dft", "known_error": "In our tests on 74 crystals, 83 quadrupole couplings of various elements lay typically 10% from the measured ones, and within 25% four times in five, though small ones can be far off."}, "notes": ["The gradients are for atoms at rest. Vzz is the tensor's principal value of largest size. A coupling is the size of eQVzz/h, for the isotope's tabulated quadrupole moment Q (Stone, IAEA, INDC(NDS)-0833, 2021). A site's number counts its element's sites in the structure's order.", "Spin–orbit coupling is left out, which can move the gradients at and beside Ta and Pt. In our tests it moved some heavy elements' by next to nothing, and Bi's in Bi₂Se₃ by over half.", "The remaining notes are on the crystal's structure and ground state.", "In an intermetallic compound, boride, carbide or silicide of a transition metal, the gap in r²SCAN can be too wide as well as too narrow.", "With spin–orbit coupling a gap in r²SCAN is usually too narrow, so it needn't be nearer the real one than the gap without."], "caution": "Some of these results are doubtful; see the notes after them.", "values": {"sites": {"Ta1": {"Vzz_1e21_V_per_m2": 2.62, "asymmetry": 0.86, "isotope": "181Ta", "quadrupole_coupling_size_MHz": 201, "highest_NQR_line_MHz": 39.6}, "Ta2": {"Vzz_1e21_V_per_m2": 5.3, "asymmetry": 0.13, "isotope": "181Ta", "quadrupole_coupling_size_MHz": 406, "highest_NQR_line_MHz": 86.9}, "Ta3": {"Vzz_1e21_V_per_m2": -2.64, "asymmetry": 0.34, "isotope": "181Ta", "quadrupole_coupling_size_MHz": 203, "highest_NQR_line_MHz": 42.9}, "Ta4": {"Vzz_1e21_V_per_m2": 3.63, "asymmetry": 0.07, "isotope": "181Ta", "quadrupole_coupling_size_MHz": 278, "highest_NQR_line_MHz": 59.6}, "Ta5": {"Vzz_1e21_V_per_m2": -5.23, "asymmetry": 0.16, "isotope": "181Ta", "quadrupole_coupling_size_MHz": 401, "highest_NQR_line_MHz": 85.6}, "Ta6": {"Vzz_1e21_V_per_m2": 2.69, "asymmetry": 0.64, "isotope": "181Ta", "quadrupole_coupling_size_MHz": 206, "highest_NQR_line_MHz": 42.3}, "Ta7": {"Vzz_1e21_V_per_m2": -3.12, "asymmetry": 0.04, "isotope": "181Ta", "quadrupole_coupling_size_MHz": 239, "highest_NQR_line_MHz": 51.2}, "Ta8": {"Vzz_1e21_V_per_m2": -2.07, "asymmetry": 0.01, "isotope": "181Ta", "quadrupole_coupling_size_MHz": 159, "highest_NQR_line_MHz": 34.0}, "Pt1": {"Vzz_1e21_V_per_m2": null}, "Pt2": {"Vzz_1e21_V_per_m2": null}, "Pt3": {"Vzz_1e21_V_per_m2": null}, "Pt4": {"Vzz_1e21_V_per_m2": null}, "Pt5": {"Vzz_1e21_V_per_m2": null}, "Pt6": {"Vzz_1e21_V_per_m2": null}, "Pt7": {"Vzz_1e21_V_per_m2": null}, "Pt8": {"Vzz_1e21_V_per_m2": null}, "Ga1": {"Vzz_1e21_V_per_m2": 0.123, "asymmetry": 0.29, "isotope": "69Ga", "quadrupole_coupling_size_MHz": 0.507, "highest_NQR_line_MHz": 0.257}, "Ga2": {"Vzz_1e21_V_per_m2": 0.29, "asymmetry": 0.06, "isotope": "69Ga", "quadrupole_coupling_size_MHz": 1.19, "highest_NQR_line_MHz": 0.595}, "Ga3": {"Vzz_1e21_V_per_m2": 0.175, "asymmetry": 0.29, "isotope": "69Ga", "quadrupole_coupling_size_MHz": 0.724, "highest_NQR_line_MHz": 0.367}, "Ga4": {"Vzz_1e21_V_per_m2": 0.23, "asymmetry": 0.13, "isotope": "69Ga", "quadrupole_coupling_size_MHz": 0.964, "highest_NQR_line_MHz": 0.483}, "Al1": {"Vzz_1e21_V_per_m2": -0.06, "asymmetry": 0.84, "Vzz_axis": "at 45° to its shortest bond (to Pt)", "isotope": "27Al", "quadrupole_coupling_size_MHz": 0.212, "highest_NQR_line_MHz": 0.058}, "Al2": {"Vzz_1e21_V_per_m2": -0.027, "asymmetry": 0.6, "Vzz_axis": "at 18° to its shortest bond (to Pt)", "isotope": "27Al", "quadrupole_coupling_size_MHz": 0.096, "highest_NQR_line_MHz": 0.027}, "Al3": {"Vzz_1e21_V_per_m2": -0.064, "asymmetry": 0.43, "Vzz_axis": "at 50° to its shortest bond (to Pt)", "isotope": "27Al", "quadrupole_coupling_size_MHz": 0.228, "highest_NQR_line_MHz": 0.066}, "Al4": {"Vzz_1e21_V_per_m2": -0.047, "asymmetry": 0.53, "Vzz_axis": "at 28° to its shortest bond (to Pt)", "isotope": "27Al", "quadrupole_coupling_size_MHz": 0.165, "highest_NQR_line_MHz": 0.047}}}, "structure": {"cell": {"a": 10.438, "b": 4.26, "c": 10.439, "beta": 109.45}, "sites": [["Ta", "1a", 0, 0, 0], ["Ta", "1a", 0.2486, 0, 0.7492], ["Ta", "1a", 0.4997, 0, 0.4983], ["Ta", "1a", 0.7488, 0, 0.2498], ["Ta", "1b", 0.1248, 0.5, 0.3744], ["Ta", "1b", 0.3749, 0.5, 0.1249], ["Ta", "1b", 0.6233, 0.5, 0.8753], ["Ta", "1b", 0.8739, 0.5, 0.6225], ["Pt", "1a", 0.2517, 0, 0.5012], ["Pt", "1a", 0.4992, 0, 0.2489], ["Pt", "1a", 0.7509, 0, 0.9998], ["Pt", "1a", 0.998, 0, 0.7502], ["Pt", "1b", 0.1234, 0.5, 0.1231], ["Pt", "1b", 0.3714, 0.5, 0.8728], ["Pt", "1b", 0.6245, 0.5, 0.6267], ["Pt", "1b", 0.8747, 0.5, 0.3716], ["Ga", "1a", 0.2493, 0, 0.2496], ["Ga", "1a", 0.4989, 0, 0.9988], ["Ga", "1a", 0.9998, 0, 0.4992], ["Ga", "1b", 0.6247, 0.5, 0.375], ["Al", "1a", 0.7491, 0, 0.7499], ["Al", "1b", 0.1231, 0.5, 0.8739], ["Al", "1b", 0.3748, 0.5, 0.6247], ["Al", "1b", 0.8744, 0.5, 0.1238]], "relaxed_in": "r²SCAN", "starting_structure": "a calculated one from the Open Quantum Materials Database"}, "ground_state": {"method": "r²SCAN", "program": "dft", "energy_above_hull_meV_per_atom": 12, "magnetic_order": "none"}, "notes_on_the_results": {"notes": ["In 10²¹ V/m², Vzz comes out as −4.7 (asymmetry 0.85) at Pt1, +0.53 (asymmetry 0.29) at Pt2, +4.87 (asymmetry 0.11) at Pt3, +4.82 (asymmetry 0.09) at Pt4, +4.09 (asymmetry 0.98) at Pt5, +4.62 (asymmetry 0.96) at Pt6, +5.09 (asymmetry 0.06) at Pt7 and −4.92 (asymmetry 0.03) at Pt8. That isn't given as a value, since it's what is left of large parts that cancel, on which our codes have disagreed.", "By Löwdin's projections, Al1's p orbital along the axis of Vzz holds 0.87 electrons, and the two across it 0.87 each on average; Al3's p orbital along the axis of Vzz holds 0.87 electrons, and the two across it 0.86 each on average; Al4's p orbital along the axis of Vzz holds 0.87 electrons, and the two across it 0.87 each on average. These counts move charge from anions to cations, so they compare only between sites with like neighbours, and to about 0.03 electron. In our tests an imbalance of under 0.2 electron followed the gradient poorly.", "Where the asymmetry is near 1, Vzz's sign and axis say little.", "The remaining notes are on the crystal's structure and ground state.", "The ground state's band edges weren't searched for again with spin–orbit coupling, so its gap with that may be too wide."]}, "run_times": {"this_property": ["r²SCAN single point with electric field gradients (24 atoms, 84 k-points): 42 s on 16 vCPUs (Intel Xeon).", "r²SCAN single point (24 atoms, 84 k-points): 33 s on 16 vCPUs (Intel Xeon).", "Together these used 20 vCPU-minutes."]}}